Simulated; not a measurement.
{"material": "YS on O-terminated diamond(001)", "family": "contacts to diamond", "design": {"semiconductor": "diamond", "face": "(001)", "contact": "YS", "termination": "O"}, "name": "YS on O-terminated diamond(001)", "semiconductor": "diamond", "semiconductor_face": "(001)", "contact": "YS", "contact_structure": "relaxed from COD 1539528", "contact_space_group": "Fm-3m", "spin": "none, so any magnetic order is left out", "terminating_element": "O", "segregated_element": null, "method": "Periodic cells of alternating semiconductor and contact, each with two interfaces and its own orientation of the contact, which takes the strain. The learned potential PET-MAD chose each cell's endings and arrangement. Our DFT code then relaxed all but the semiconductor's middle in r²SCAN (PAW, 480 eV). A barrier joins r²SCAN's Fermi level to the bulk's HSE06 band edges through the electrostatic potential in that middle, with spin–orbit coupling in the valence edge. It and the interface energy are means of the cell's two interfaces. The interface energy is against the bulk semiconductor and the strained contact, whose strain energy is the learned potential's, at the chemical potentials given, which are in the middle of any range that is left free, and against the pure element for any added atoms. That with no reservoir has each cell at the potentials that favour it least, of those that the two crystals allow. A relaxation has settled once its forces are under 0.12 eV/Å and the next step promises under 0.03 eV, or once they are under 0.35 eV/Å and two steps have gained under 0.03 eV.", "check_against_measurements": {"summary": "This method failed its comparison with measurements on such contacts. Against published hole barriers of 38 contacts on bare or terminated diamond, it was 0.62 eV off (root mean square), and 0.31 eV too high on average. The difference between two contacts or terminations was 0.66 eV off, which ties with the 0.67 eV of predicting none. Compounds and interface energies are unchecked. That comparison came before terminated faces were made to keep their order, and a rerun of most of those cases was no better. The calculated gap is 5.30 eV, against a measured 5.47 (as quoted by Baumann and Nemanich, Journal of Applied Physics 83, 2072, 1998). So these values are this method's, and aren't known to be a real contact's.", "properties": {}}, "notes": ["with one cell, the barrier is that of the arrangement found, and another search could give a different one", "the interface energy includes the added atoms' binding, against their own gas or crystal, so it can be negative", "every interface is clean and at 0 K; the search lets the outer 3 to 4 Å of each crystal mix, which for a reactive metal can take up most or all of the contact, as that may be only 11 Å thick", "the search is short and can miss the lowest arrangement, and the barriers have no image lowering or band bending", "the k-mesh is shifted to leave out the zone's centre, so states at a band's very edge aren't sampled; a negative barrier means that the Fermi level lies in the band, and its size is rough", "VASP supplied the band edges' small steps from the k-mesh to the true extrema, and the spin–orbit shift", "each face has one terminating atom for each of its outer atoms, and the search favoured arrangements that keep that layer on it under the contact"], "electron_barrier_eV": 4.7, "hole_barrier_eV": 0.59, "hse06_band_gap_eV": 5.3, "interface_energy_J_per_m2": -4.4, "interface_energy_with_no_reservoir_J_per_m2": -4.4, "values_are": "means over the cells", "cells_without_a_result": 0, "barrier_standard_error_eV": 0.52, "barrier_standard_error_is": "from the 0.52 eV by which such a contact's cells usually scatter", "chemical_potentials_against_the_elements_eV": {"C": 0.0, "Y": -2.28, "S": -2.28}, "cells": [{"contact_face": "(100)", "contact_strains_percent": [1.9, 1.9], "area_angstrom2": 31.7, "formula": "C105O10S10Y10", "electron_barrier_eV": 4.7, "hole_barrier_eV": 0.59, "interface_energy_J_per_m2": -4.4, "k_mesh": [6, 6, 1], "largest_force_eV_per_angstrom": 0.258, "relaxation_settled": true, "thickest_mixed_layer_angstrom": 0.0, "contact_atoms": 20, "contact_atoms_over_3.6_angstrom_from_the_semiconductors": 16, "structure_from_the_learned_potential": {"lattice_angstrom": [[2.518, 5.035, 0.0], [-5.035, 2.518, 0.0], [2.014, 1.45, 36.744]], "species": ["S", "S", "Y", "Y", "S", "S", "Y", "Y", "O", "O", "O", "O", "O", "C", "C", "C", "C", "C", "C", "C", "C", "C", "C", "C", "C", "C", "C", "C", "C", "C", "C", "C", "C", "C", "C", "C", "C", "C", "C", "C", "C", "C", "C", "C", "C", "C", "C", "C", "C", "C", "C", "C", "C", "C", "C", "C", "C", "C", "C", "C", "C", "C", "C", "C", "C", "C", "C", "C", "C", "C", "C", "C", "C", "C", "C", "C", "C", "C", "C", "C", "C", "C", "C", "C", "C", "C", "C", "C", "C", "C", "C", "C", "C", "C", "C", "C", "C", "C", "C", "C", "C", "C", "C", "C", "C", "C", "C", "C", "C", "C", "C", "C", "C", "C", "C", "C", "C", "C", "O", "O", "O", "O", "O", "Y", "Y", "S", "S", "Y", "Y", "S", "S", "Y", "Y", "S", "S"], "cartesian_positions_angstrom": [[-0.29, 3.317, -15.628], [-4.07, 2.068, -15.616], [-2.807, 4.586, -15.476], [-1.554, 0.803, -15.386], [-2.729, 4.533, -12.945], [-1.564, 0.763, -12.811], [-1.659, 7.063, -11.632], [0.031, 2.888, -11.409], [1.582, 3.842, -10.264], [-3.746, 3.745, -10.228], [-1.192, 3.795, -10.084], [-0.96, 1.295, -10.015], [-0.943, 6.236, -9.95], [1.796, 3.798, -8.912], [-3.355, 3.758, -8.908], [-1.678, 3.777, -8.855], [-1.204, 1.28, -8.831], [-1.581, 6.286, -8.773], [1.322, 5.036, -8.05], [-3.679, 5.044, -8.07], [-1.321, 2.528, -8.006], [-3.765, 2.524, -7.986], [-1.337, 5.019, -7.965], [0.026, 2.544, -7.186], [-0.001, 5.011, -7.168], [0.024, 0.052, -7.093], [-2.533, 2.482, -7.081], [-2.524, 5.026, -7.052], [0.011, 3.776, -6.259], [0.009, 1.287, -6.236], [0.002, 6.275, -6.23], [-2.518, 6.303, -6.206], [-2.529, 3.766, -6.193], [-1.255, 1.263, -5.345], [-1.255, 6.287, -5.334], [1.258, 3.784, -5.339], [-1.253, 3.771, -5.343], [-3.781, 3.781, -5.323], [-3.779, 2.515, -4.445], [1.261, 5.041, -4.45], [-1.258, 2.518, -4.451], [-1.257, 5.034, -4.45], [1.257, 2.522, -4.445], [0.0, 5.036, -3.561], [-2.518, 2.518, -3.561], [-2.518, 5.036, -3.561], [0.0, 0.0, -3.561], [0.0, 2.518, -3.561], [0.0, 6.294, -2.67], [-2.518, 3.777, -2.67], [-2.518, 6.294, -2.67], [0.0, 1.259, -2.67], [0.0, 3.777, -2.67], [1.259, 3.777, -1.78], [-1.259, 1.259, -1.78], [-1.259, 3.777, -1.78], [-1.259, 6.294, -1.78], [-3.777, 3.777, -1.78], [1.259, 5.036, -0.89], [-1.259, 2.518, -0.89], [-1.259, 5.036, -0.89], [-3.777, 2.518, -0.89], [1.259, 2.518, -0.89], [-2.518, 5.036, 0.0], [0.0, 0.0, 0.0], [0.0, 2.518, 0.0], [0.0, 5.036, 0.0], [-2.518, 2.518, 0.0], [-2.518, 6.294, 0.89], [0.0, 1.259, 0.89], [0.0, 3.777, 0.89], [-2.518, 1.259, 0.89], [-2.518, 3.777, 0.89], [-1.259, 3.777, 1.78], [-1.259, 6.294, 1.78], [-3.777, 3.777, 1.78], [1.259, 3.777, 1.78], [-1.259, 1.259, 1.78], [-1.259, 5.036, 2.67], [-3.777, 2.518, 2.67], [1.259, 2.518, 2.67], [1.259, 5.036, 2.67], [-1.259, 2.518, 2.67], [0.0, 2.518, 3.561], [0.0, 5.036, 3.561], [-2.518, 2.518, 3.561], [-2.518, 5.036, 3.561], [0.0, 0.0, 3.561], [-2.514, 3.775, 4.448], [-0.006, 1.258, 4.446], [0.0, 3.778, 4.45], [-0.004, 6.294, 4.452], [-2.52, 6.296, 4.453], [-3.782, 3.768, 5.326], [-1.252, 3.78, 5.336], [-1.267, 1.251, 5.344], [-1.264, 6.299, 5.346], [1.262, 3.778, 5.347], [-3.77, 5.02, 6.198], [-1.269, 2.514, 6.205], [-1.242, 5.037, 6.232], [-3.805, 2.524, 6.242], [1.261, 5.04, 6.266], [0.004, 2.512, 7.056], [-2.482, 5.019, 7.084], [-2.571, 2.532, 7.096], [0.024, 5.026, 7.169], [-0.025, 0.02, 7.194], [0.013, 3.696, 7.972], [-2.526, 3.782, 7.987], [-2.53, 6.227, 8.011], [-2.519, 1.313, 8.052], [-0.009, 1.356, 8.073], [-1.253, 3.449, 8.776], [-1.28, 6.343, 8.836], [1.258, 3.354, 8.857], [-3.759, 4.198, 8.911], [-1.283, 1.789, 8.916], [-1.202, 4.098, 9.948], [-1.291, 6.59, 10.018], [1.242, 3.845, 10.087], [-3.74, 3.809, 10.234], [-1.325, 1.581, 10.27], [2.155, 5.065, 11.407], [-2.018, 3.385, 11.633], [-0.754, 6.0, 12.803], [0.514, 2.316, 12.935], [-0.792, 6.029, 15.38], [0.46, 2.255, 15.468], [-2.056, 3.513, 15.61], [1.729, 4.774, 15.619], [-2.052, 3.511, 18.37], [1.727, 4.77, 18.368], [0.464, 2.255, 18.404], [-0.793, 6.03, 18.333]]}, "structure_relaxed_in_r2scan": {"lattice_angstrom": [[2.518, 5.035, 0.0], [-5.035, 2.518, 0.0], [2.007, 1.444, 36.899]], "species": ["S", "S", "Y", "Y", "S", "S", "Y", "Y", "O", "O", "O", "O", "O", "C", "C", "C", "C", "C", "C", "C", "C", "C", "C", "C", "C", "C", "C", "C", "C", "C", "C", "C", "C", "C", "C", "C", "C", "C", "C", "C", "C", "C", "C", "C", "C", "C", "C", "C", "C", "C", "C", "C", "C", "C", "C", "C", "C", "C", "C", "C", "C", "C", "C", "C", "C", "C", "C", "C", "C", "C", "C", "C", "C", "C", "C", "C", "C", "C", "C", "C", "C", "C", "C", "C", "C", "C", "C", "C", "C", "C", "C", "C", "C", "C", "C", "C", "C", "C", "C", "C", "C", "C", "C", "C", "C", "C", "C", "C", "C", "C", "C", "C", "C", "C", "C", "C", "C", "C", "O", "O", "O", "O", "O", "Y", "Y", "S", "S", "Y", "Y", "S", "S", "Y", "Y", "S", "S"], "cartesian_positions_angstrom": [[-0.288, 3.317, -15.736], [-4.065, 2.064, -15.727], [-2.806, 4.577, -15.514], [-1.548, 0.799, -15.413], [-2.757, 4.591, -13.039], [-1.569, 0.8, -12.9], [-1.691, 7.07, -11.613], [0.03, 2.847, -11.349], [1.571, 3.836, -10.273], [-3.75, 3.75, -10.239], [-1.213, 3.799, -10.105], [-0.992, 1.285, -10.031], [-0.98, 6.238, -9.974], [1.786, 3.788, -8.908], [-3.365, 3.756, -8.905], [-1.685, 3.776, -8.862], [-1.214, 1.268, -8.838], [-1.59, 6.284, -8.778], [1.314, 5.028, -8.062], [-3.688, 5.037, -8.075], [-1.321, 2.522, -8.022], [-3.77, 2.523, -7.991], [-1.332, 5.018, -7.98], [0.018, 2.544, -7.191], [-0.005, 5.006, -7.174], [0.013, 0.057, -7.096], [-2.533, 2.473, -7.087], [-2.524, 5.027, -7.057], [0.01, 3.776, -6.264], [0.006, 1.29, -6.241], [-0.003, 6.268, -6.235], [-2.516, 6.304, -6.214], [-2.529, 3.763, -6.203], [-1.258, 1.261, -5.351], [-1.258, 6.286, -5.331], [1.261, 3.786, -5.345], [-1.257, 3.766, -5.347], [-3.78, 3.781, -5.33], [-3.777, 2.517, -4.447], [1.257, 5.041, -4.454], [-1.258, 2.512, -4.454], [-1.256, 5.028, -4.45], [1.256, 2.523, -4.45], [0.0, 5.036, -3.561], [-2.518, 2.518, -3.561], [-2.518, 5.036, -3.561], [0.0, 0.0, -3.561], [0.0, 2.518, -3.561], [0.0, 6.294, -2.67], [-2.518, 3.777, -2.67], [-2.518, 6.294, -2.67], [0.0, 1.259, -2.67], [0.0, 3.777, -2.67], [1.259, 3.777, -1.78], [-1.259, 1.259, -1.78], [-1.259, 3.777, -1.78], [-1.259, 6.294, -1.78], [-3.777, 3.777, -1.78], [1.259, 5.036, -0.89], [-1.259, 2.518, -0.89], [-1.259, 5.036, -0.89], [-3.777, 2.518, -0.89], [1.259, 2.518, -0.89], [-2.518, 5.036, 0.0], [0.0, 0.0, 0.0], [0.0, 2.518, 0.0], [0.0, 5.036, 0.0], [-2.518, 2.518, 0.0], [-2.518, 6.294, 0.89], [0.0, 1.259, 0.89], [0.0, 3.777, 0.89], [-2.518, 1.259, 0.89], [-2.518, 3.777, 0.89], [-1.259, 3.777, 1.78], [-1.259, 6.294, 1.78], [-3.777, 3.777, 1.78], [1.259, 3.777, 1.78], [-1.259, 1.259, 1.78], [-1.259, 5.036, 2.67], [-3.777, 2.518, 2.67], [1.259, 2.518, 2.67], [1.259, 5.036, 2.67], [-1.259, 2.518, 2.67], [0.0, 2.518, 3.561], [0.0, 5.036, 3.561], [-2.518, 2.518, 3.561], [-2.518, 5.036, 3.561], [0.0, 0.0, 3.561], [-2.513, 3.775, 4.447], [-0.002, 1.256, 4.448], [0.002, 3.78, 4.448], [-0.0, 6.294, 4.454], [-2.515, 6.296, 4.453], [-3.778, 3.775, 5.33], [-1.251, 3.778, 5.337], [-1.263, 1.254, 5.345], [-1.26, 6.298, 5.344], [1.265, 3.78, 5.344], [-3.761, 5.026, 6.201], [-1.268, 2.514, 6.212], [-1.234, 5.039, 6.233], [-3.8, 2.523, 6.238], [1.262, 5.042, 6.269], [0.009, 2.51, 7.054], [-2.473, 5.021, 7.088], [-2.572, 2.537, 7.1], [0.027, 5.025, 7.172], [-0.018, 0.021, 7.19], [0.018, 3.699, 7.98], [-2.525, 3.787, 7.998], [-2.521, 6.236, 8.021], [-2.51, 1.312, 8.056], [-0.009, 1.348, 8.074], [-1.248, 3.444, 8.778], [-1.267, 6.34, 8.837], [1.261, 3.35, 8.86], [-3.763, 4.186, 8.905], [-1.276, 1.787, 8.908], [-1.203, 4.055, 9.973], [-1.286, 6.561, 10.031], [1.238, 3.822, 10.104], [-3.752, 3.803, 10.239], [-1.32, 1.572, 10.272], [2.186, 5.067, 11.348], [-2.036, 3.346, 11.613], [-0.799, 5.989, 12.897], [0.446, 2.285, 13.033], [-0.795, 6.021, 15.41], [0.463, 2.245, 15.508], [-2.059, 3.504, 15.72], [1.722, 4.763, 15.729], [-2.058, 3.506, 18.446], [1.722, 4.764, 18.446], [0.458, 2.248, 18.471], [-0.797, 6.024, 18.42]]}}], "run_times": ["structure search with the learned potential PET-MAD (135 atoms): 1,116 s on 16 vCPUs (AMD EPYC).", "r²SCAN relaxation in our DFT code (135 atoms): 137 s on 16 vCPUs (AMD EPYC).", "r²SCAN single point in our DFT code (135 atoms): 330 s on 16 vCPUs (AMD EPYC)."]}